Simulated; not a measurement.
{"formula": "Cs2CdSn3Se8", "space_group": "P2_12_12_1", "property": "relaxed structure and ground state", "method": {"name": "RPBE", "program": "dft", "in_general": "The crystal is relaxed with density functional theory in a plane-wave PAW code, using RPBE, a GGA functional, with spin. DFT starts from a learned potential's guess (PET-MAD or PET-OMat) where that lies near the starting structure, and from the starting structure too where the guess goes far. A few collinear magnetic orders are tried wherever a moment survives, and the relaxation keeps the starting symmetry unless such an order lowers it. All this is at 0 K, for perfectly ordered crystals, without zero-point energy, spin–orbit coupling, a Hubbard U or long-range dispersion forces."}, "structure": {"cell": {"a": 8.367, "b": 15.09, "c": 19.468}, "sites": [["Cs", "4a", 0.2404, 0.2251, 0.162], ["Cs", "4a", 0.2484, 0.8722, 0.0564], ["Cd", "4a", 0.0184, 1.0097, 0.3509], ["Sn", "4a", 0.0188, 0.4709, 0.6502], ["Sn", "4a", 0.2329, 0.45, 0.9826], ["Sn", "4a", 0.2301, 0.4604, 0.3182], ["Se", "4a", -0.0049, 0.0861, 0.952], ["Se", "4a", -0.0046, 0.0791, 0.7433], ["Se", "4a", 0.0194, 0.9019, 0.238], ["Se", "4a", 0.0239, 0.8995, 0.4627], ["Se", "4a", 0.2323, 0.6246, 0.1507], ["Se", "4a", 0.2372, 0.6144, 0.9395], ["Se", "4a", 0.2309, 0.8747, 0.8535], ["Se", "4a", 0.2298, 0.6241, 0.3619]], "relaxed_in": "RPBE", "starting_structure": "a measured one from the Crystallography Open Database", "before_relaxation": {"space_group": "P2_12_12_1", "cell": {"a": 7.934, "b": 12.734, "c": 18.539}, "sites": [["Cs", "4a", 0.2448, 0.1832, 0.1571], ["Cs", "4a", 0.2498, 0.8736, 0.0512], ["Cd", "4a", 0.0209, 0.9972, 0.3468], ["Sn", "4a", 0.01, 0.4796, 0.6529], ["Sn", "4a", 0.2336, 0.427, 0.9847], ["Sn", "4a", 0.2373, 0.4468, 0.3217], ["Se", "4a", 0.0069, 0.115, 0.9499], ["Se", "4a", 0.0128, 0.1049, 0.7381], ["Se", "4a", 0.0255, 0.8781, 0.2302], ["Se", "4a", 0.0344, 0.8698, 0.4599], ["Se", "4a", 0.2333, 0.6292, 0.1587], ["Se", "4a", 0.2357, 0.6217, 0.9516], ["Se", "4a", 0.2375, 0.8613, 0.8516], ["Se", "4a", 0.241, 0.6423, 0.3559]]}}, "values": {"volume_Å3_per_atom": 43.89, "density_g_per_cm3": 3.69, "formation_energy_eV_per_atom": -0.673, "band_gap_eV": 1.53, "least_direct_gap_eV": 1.53, "magnetic_order": "none"}, "measured": ["The calculation began from the structure of COD 4001813 (Morris et al., Chemistry of Materials, 2013, doi:10.1021/cm401817r)."], "notes_on_the_results": {"notes": ["Relaxed Cs₂CdSn₃Se₈: space group P2_12_12_1, 56 atoms in the primitive cell, 43.89 Å³ per atom, 3.69 g/cm³", "Neighbours: Cs1 has 8 Se at 3.95 to 4.74 Å and 1 Sn at 4.68 Å [1 more Se at 5.03 Å]. Cs2 has 9 Se at 3.95 to 4.51 Å. Cd has 4 Se (1 at 2.72, 1 at 2.73 and 2 at 2.74 Å) [CdSe₄ tetrahedron, angles 101 to 114°]. Sn1, Sn2 and Sn3 have 4 Se at 2.52 to 2.65 Å [SnSe₄ tetrahedron, angles 97 to 118°]. Se1, Se2 and Se8 have 2 Sn at 2.59 to 2.65 Å (84 to 101° apart) and 2 Cs at 4.08 to 4.71 Å. Se3 and Se7 have 1 Sn at 2.52 to 2.55 Å, 1 Cd at 2.73 to 2.74 Å (Sn–Se–Cd 98 to 105°) and 2 Cs at 3.95 to 4.05 Å. Se4 has 1 Sn at 2.52 Å, 1 Cd at 2.74 Å (Sn–Se–Cd 98°) and 3 Cs (1 at 4.21, 1 at 4.34 and 1 at 4.74 Å). Se5 has 1 Sn at 2.53 Å, 1 Cd at 2.72 Å (Sn–Se–Cd 106°) and 1 Cs at 4.17 Å. Se6 has 2 Sn at 2.62 and 2.63 Å (83° apart) and 3 Cs (1 at 4.09, 1 at 4.28 and 1 at 4.51 Å). The shortest Sn–Sn distance is 3.49 Å and Cd–Sn 3.96 Å.", "DFT ends in this structure from a learned potential's guess, which lay near the starting structure.", "Formation energy: −0.673 eV per atom, from bcc Cs (space group Im-3m), hcp Cd (space group P6_3/mmc), grey Sn (space group Fd-3m) and trigonal Se (space group P3_121).", "Magnetism: no moments survive from a start with parallel spins.", "Band gap (RPBE): 1.53 eV, direct, at Γ."]}, "run_times": {"this_calculation": ["The learned potential PET-MAD, first guess at the structure, which DFT may not use (56 atoms): 19 s on 4 vCPUs (AMD EPYC).", "RPBE single point (56 atoms, 6 k-points, spin-polarised): 78 s on 16 vCPUs (Intel Xeon).", "RPBE relaxation, 3 runs (56 atoms): from 66 s (4 k-points, 7 steps) to 3.2 min (6 k-points, 11 steps) on 16 vCPUs (AMD EPYC), summing to 7.3 min.", "RPBE single point with band energies, 2 runs (56 atoms, 4 k-points): 3.5 min (bands at 28 k-points) and 6.4 min (bands at 68 k-points) on 16 vCPUs.", "Together these used 4.9 vCPU-hours."]}}